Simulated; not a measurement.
{"formula": "NaAgZn2F6", "space_group": "C2/c", "property": "relaxed structure and formation energy", "method": {"name": "r²SCAN", "program": "dft", "known_error": "On oxides and halides in our tests, it missed measured formation enthalpies by 0.07 eV per atom and volumes by 1% on average. Its competing phases and elements may have used any of our builds. Put on one zero, their energies agreed within 0.13 meV per atom in nine of ten, but about one magnetic run in fifty ended in another state."}, "notes": ["The hull is built from a list of measured and predicted phases of these elements, in the same method. Most of those were relaxed by a learned potential and then loosely by DFT, which in a few left the potential's cell as it was.", "In our tests the cohesive energies of 22 transition metals missed by 0.4 eV per atom on average, and a compound carries its elements' errors in proportion.", "A label such as F1 counts that element's sites, in the structure's order.", "The formation energy is relative to bcc Na, fcc Ag, hcp Zn and F₂ molecules.", "Our list of phases has no other structure of this formula, so none was compared.", "r²SCAN puts Cu's and Ag's filled d levels too high, so such a compound's gap is typically 1 to 2 eV too narrow, and can close."], "values": {"formation_energy_eV_per_atom": -2.338, "energy_above_hull_meV_per_atom": 61, "cohesive_energy_eV_per_atom": 3.55, "band_gap_eV": 2.66, "gap_is_direct": false, "least_direct_gap_eV": 2.69, "density_g_per_cm3": 4.74, "volume_Å3_per_atom": 13.16, "magnetic_order": "none", "dimensions_of_bonding": 3, "is_polar": false, "nearest_neighbours_Å": {"Zn–F": 1.9, "Na–F": 2.21, "Ag–F": 2.48}, "neighbours": {"Na": "6 F (2 at 2.21, 2 at 2.24 and 2 at 2.30 Å)", "Ag": "8 F (2 at 2.48, 2 at 2.51 and 4 at 2.70 Å)", "Zn": "5 F at 1.90 to 2.10 Å", "F1": "1 Zn at 1.90 Å, 2 Na at 2.24 and 2.30 Å and 1 Ag at 2.48 Å", "F2": "2 Zn at 1.97 and 2.03 Å (113° apart) and 2 Ag at 2.51 and 2.70 Å", "F3": "2 Zn at 1.95 and 2.10 Å, 1 Na at 2.21 Å and 1 Ag at 2.70 Å"}, "shortest_distances_of_other_pairs_Å": {"Zn–Zn": 3.15, "Na–Na": 3.17, "Na–Zn": 3.28, "Ag–Zn": 3.45, "Na–Ag": 3.51, "Ag–Ag": 3.92}, "lowest_mixture_of_other_formulas": [{"formula": "AgZnF3", "space_group": "R-3c", "share_of_atoms": 0.5, "formation_energy_eV_per_atom": -2.028, "structure_is_by_analogy": true}, {"formula": "NaZnF3", "space_group": "Pnma", "share_of_atoms": 0.5, "formation_energy_eV_per_atom": -2.77, "structure_is_from": "the Materials Project"}], "energy_above_that_mixture_meV_per_atom": 61}, "structure": {"cell": {"a": 11.014, "b": 8.699, "c": 5.517, "beta": 95.06}, "sites": [["Na", "4e", 0, 0.0898, 0.25], ["Ag", "4e", 0, 0.6598, 0.25], ["Zn", "8f", 0.2456, 0.3917, 0.1763], ["F", "8f", 0.1093, 0.1117, 0.6104], ["F", "8f", 0.1501, 0.4709, 0.4489], ["F", "8f", 0.1539, 0.2041, 0.093]], "relaxed_in": "r²SCAN", "before_relaxation": {"source": "a calculated one from the Alexandria database", "space_group": "C2/c", "cell": {"a": 11.227, "b": 9.035, "c": 5.661, "beta": 95.85}, "sites": [["Na", "4e", 0, 0.0916, 0.25], ["Ag", "4e", 0, 0.6661, 0.25], ["Zn", "8f", 0.245, 0.392, 0.1676], ["F", "8f", 0.1099, 0.1083, 0.6161], ["F", "8f", 0.1508, 0.4795, 0.4288], ["F", "8f", 0.1522, 0.2079, 0.0917]]}}, "notes_on_the_results": {"notes": ["DFT reaches this structure both by itself and after a learned potential has taken the relaxation's first steps. No distortion of lower symmetry was looked for, except any that an order of spins or orbitals brings, so the crystal may be unstable against one.", "Through its 6 F, Na shares edges with 2 Na and 3 Ag, and corners with 8 Zn. Through its 8 F, Ag shares edges with 3 Na, 2 Ag and 6 Zn, and corners with 2 Zn. Through its 5 F, Zn shares edges with 3 Ag and 1 Zn, and corners with 4 Na, 1 Ag and 2 Zn (Zn–F–Zn 113°).", "No moments survive from a start with parallel spins.", "The band gap is indirect, from a point near k = (0.71, 0, 0.42) to Γ. The least direct gap lies at Γ. Here k is in the reciprocal axes of the conventional cell."]}, "run_times": {"relaxation_and_ground_state": ["The learned potential PET-MAD, first guess at the structure, which DFT may not use (20 atoms): 10 s on 4 vCPUs (AMD EPYC).", "r²SCAN single point, 2 runs (20 atoms, spin-polarised): 24 s (36 k-points) and 24 s (30 k-points) on 4 vCPUs (Intel Xeon).", "r²SCAN single point (20 atoms, 180 k-points): 11 s on 16 vCPUs (Intel Xeon).", "r²SCAN relaxation, 2 runs (20 atoms): 9 s (36 k-points, 6 steps) and 13 s (24 k-points, 7 steps) on 16 vCPUs (Intel Xeon).", "r²SCAN single point with band energies (20 atoms, 32 k-points, bands at 92 k-points): 19 s on 16 vCPUs (Intel Xeon).", "r²SCAN single point with band energies (20 atoms, 32 k-points, bands at 16 k-points): 15 s on 4 vCPUs (Intel Xeon).", "Together these used 19 vCPU-minutes."]}}